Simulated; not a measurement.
{"formula": "Gd(NO3)(OH)2", "space_group": "P2_1", "property": "surface energy and band edges", "of": {"face": "(1 0 -1)", "termination": "half a plane of O, with N (out of NO) at 0.88 Å, O (out of GdO) at 1.15 Å, O at 1.57 Å, Gd (out of GdO) at 2.84 Å, O (out of NO) at 2.98 Å, H at 3.70 Å, H at 3.80 Å, half a plane of O at 3.91 Å and 2 O at 5.13 Å beneath it as cut"}, "method": {"name": "r²SCAN+rVV10 on a slab, with HSE06 for the band edges that are marked so", "program": "dft", "known_error": "Magnets with a gap are untested, and on ten faces of other crystals ionisation energies were on average 0.8 eV too low in r²SCAN and 0.4 eV off in HSE06, and up to 1.7 and 1.1 too low."}, "notes": ["The slab was started in the crystal's magnetic order, and no other was tried at the face.", "The band edges are the crystal's own, and leave out the face's states in the gap.", "Layers, chains or molecules can stay where the learned potential left them, with forces under the limit, so the outer atoms' moves are unsure.", "The moments are sizes, for each element's outermost atoms, however deep those lie. Each is within a sphere whose radius is about 0.4 of its atom's shortest bond, so a change in that bond at the face changes the value by that alone.", "The cut isn't flat, but goes round some atoms.", "The slab's atoms weren't shaken in DFT, so any distortion that orders the orbitals at the face may have been missed. In our tests with a U on six faces whose ions have a choice of orbitals, shaking lowered two surface energies, by 12 and 23%.", "The slab is bare and stoichiometric. A learned potential (PET-OMat, with Tb for Gd) chose its cut and starting positions, from which r²SCAN+rVV10 relaxed it, with its middle held. A reconstruction may have been missed.", "The remaining notes are on the crystal's structure and ground state.", "The gap in r²SCAN+rVV10 is typically 20 to 30% too narrow, by our tests.", "r²SCAN+rVV10 can choose the wrong magnetic order, or give one to a crystal that really has none."], "caution": "Some of these results are doubtful; see the notes after them.", "structure": {"cell": {"a": 6.245, "b": 3.71, "c": 7.663, "beta": 97}, "sites": [["Gd", "2a", 0.2362, 0, 0.4059], ["N", "2a", 0.28, 0.3772, 0.0686], ["H", "2a", 0.0999, 0.9968, 0.7613], ["H", "2a", 0.3337, 0.4795, 0.6909], ["O", "2a", 0.0229, 0.0049, 0.6437], ["O", "2a", 0.1546, 0.115, 0.0773], ["O", "2a", 0.3138, 0.5116, 0.9296], ["O", "2a", 0.3742, 0.4974, 0.2146], ["O", "2a", 0.3766, 0.4942, 0.574]], "relaxed_in": "r²SCAN+rVV10", "starting_structure": "a measured one from the Crystallography Open Database", "slab": {"atoms": 144, "thickness_A": 20.5, "surface_cell": {"a": 7.42, "b": 9.28, "gamma": 90.0}}}, "values": {"surface_energy_J_per_m2": 0.68, "ionisation_energy_eV": 8.48, "electron_affinity_eV": 4.37, "ionisation_energy_hse06_eV": 9.43, "electron_affinity_hse06_eV": 3.86, "gap_at_face_eV": 3.34, "filled_surface_states_above_valence_top_eV": 0.77, "tensile_surface_stress_averaged_over_directions_N_per_m": 0.6, "outer_atoms_move_out_from_slab_middle_A": {"O": {"least": -1.19, "greatest": -0.56}}, "moment_within_spheres_of_topmost_atoms_μB": {"Gd": 6.87}, "their_moment_within_spheres_in_the_crystal_μB": {"Gd": 6.89}}, "ground_state": {"method": "r²SCAN+rVV10", "program": "dft", "energy_above_hull_meV_per_atom": 0, "magnetic_order": "antiferromagnetic"}, "notes_on_the_results": {"notes": ["Relaxing moves O atoms by up to 2.1 Å, so the values are of a face that has rearranged, and may no longer end as it was cut.", "The cut breaks 5.8 Gd–O (2.40 Å) bonds per nm², besides 5.8 H···O (1.85 Å) hydrogen bonds, for the two new faces together.", "Another cut of this face gives 0.57 J/m²."]}, "run_times": {"this_property": ["The learned potential PET-OMat, first guess at the structure, which DFT may not use (36 atoms): 14 s on 4 vCPUs (AMD EPYC).", "The learned potential PET-OMat, screening and relaxations of candidate slabs, 5 runs: from 11 s (at most 96 atoms) to 14 min (at most 200 atoms, 10 faces) on 16 vCPUs (AMD EPYC), summing to 28 min.", "r²SCAN+rVV10 relaxation in a fixed cell, 8 runs (spin-polarised, cell with vacuum): from 84 s (72 atoms, 9 k-points, 7 steps) to 10 min (108 atoms, 6 k-points, 20 steps) on 16 vCPUs, summing to 31 min.", "r²SCAN+rVV10 single point, 14 runs (spin-polarised): from 20 s (36 atoms, 45 k-points) to 3.0 min (144 atoms, 9 k-points, cell with vacuum) on 16 vCPUs (AMD EPYC), summing to 19 min.", "r²SCAN+rVV10 single point (36 atoms, 48 k-points, spin-polarised): 30 s on 16 vCPUs (AMD EPYC).", "r²SCAN+rVV10 single point with band energies, 6 runs (spin-polarised): from 13 s (36 atoms, 16 k-points, bands at 1 k-point) to 6.2 min (144 atoms, 9 k-points, bands at 17 k-points, cell with vacuum) on 16 vCPUs (AMD EPYC), summing to 18 min.", "HSE06 single point with band energies (36 atoms, 16 k-points, bands at 6 k-points, spin-polarised): 2.0 min on 16 vCPUs (AMD EPYC).", "HSE06 single point, 4 runs (4 k-points, spin-polarised, cell with vacuum): from 95 s (72 atoms) to 4.7 min (108 atoms) on 16 vCPUs (AMD EPYC), summing to 12 min.", "Together these used 30 vCPU-hours.", "These runs were for 4 cuts of its faces together."]}}